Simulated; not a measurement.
{"formula": "BaSrPd2In4", "space_group": "Amm2", "property": "electric field gradients and quadrupole couplings", "method": {"name": "r²SCAN", "program": "our DFT code", "known_error": "In our tests on 74 crystals, 83 quadrupole couplings of various elements lay typically 10% from the measured ones, and within 25% four times in five, though small ones can be far off."}, "notes": ["The gradients are for atoms at rest. Vzz is the tensor's principal value of largest size. A coupling is the size of eQVzz/h, for the isotope's tabulated quadrupole moment Q (Stone, IAEA, INDC(NDS)-0833, 2021). A site's number counts its element's sites in the structure's order.", "Spin–orbit coupling is left out, which can move the gradients at and beside In. In our tests it moved some heavy elements' by next to nothing, and Bi's in Bi₂Se₃ by over half."], "caution": "Some of these results are doubtful; see the notes after them.", "structure": {"cell": {"a": 8.04, "b": 4.56, "c": 11.341}, "sites": [["Ba", "2a", 0, 0, 0], ["Sr", "2b", 0.5, 0, 0.1068], ["Pd", "2a", 0, 0, 0.275], ["Pd", "2b", 0.5, 0, 0.8314], ["In", "4c", 0.1988, 0, 0.714], ["In", "4c", 0.3102, 0, 0.3918]], "relaxed_in": "r²SCAN", "starting_structure": "a calculated one from the Open Quantum Materials Database"}, "values": {"sites": {"Ba": {"Vzz_1e21_V_per_m2": 7.17, "asymmetry": 0.23, "isotope": "137Ba", "quadrupole_coupling_size_MHz": 40.9, "highest_NQR_line_MHz": 20.6}, "Sr": {"Vzz_1e21_V_per_m2": 5.9, "asymmetry": 0.79, "isotope": "87Sr", "quadrupole_coupling_size_MHz": 43.5, "highest_NQR_line_MHz": 6.88}, "Pd1": {"Vzz_1e21_V_per_m2": 9.68, "asymmetry": 0.03, "isotope": "105Pd", "quadrupole_coupling_size_MHz": 155, "highest_NQR_line_MHz": 46.4}, "Pd2": {"Vzz_1e21_V_per_m2": 6.78, "asymmetry": 0.43, "isotope": "105Pd", "quadrupole_coupling_size_MHz": 108, "highest_NQR_line_MHz": 31.4}, "In1": {"Vzz_1e21_V_per_m2": 8.83, "asymmetry": 0.46, "Vzz_axis": "at 71° to its shortest bond (to Pd)", "isotope": "115In", "quadrupole_coupling_size_MHz": 165, "highest_NQR_line_MHz": 27.0}, "In2": {"Vzz_1e21_V_per_m2": 9.51, "asymmetry": 0.01, "Vzz_axis": "along c", "isotope": "115In", "quadrupole_coupling_size_MHz": 177, "highest_NQR_line_MHz": 29.6}}}, "ground_state": {"method": "r²SCAN", "program": "our DFT code", "energy_above_hull_meV_per_atom": 8, "magnetic_order": "none"}, "notes_on_the_results": {"notes": ["By Löwdin's projections, In1's p orbital along the axis of Vzz holds 0.65 electrons, and the two across it 0.71 each on average; In2's p orbital along the axis of Vzz holds 0.67 electrons, and the two across it 0.73 each on average. These counts move charge from anions to cations, so they compare only between sites with like neighbours, and to about 0.03 electron. In our tests an imbalance of under 0.2 electron followed the gradient poorly.", "The gradient at Pd1 and Pd2 is what is left of large parts that cancel. In our repeats of gradients over 0.3 × 10²¹ V/m² that passed our other checks, our DFT code's and VASP's sizes differed by over a quarter at 3 of 36 sites of Pd and 12 of 55 of Pt.", "At Ba, Sr, Pd1 and Pd2, a coarser mesh of k-points may change the gradient by up to a quarter, or by 0.04 × 10²¹ V/m² where it is small."]}, "run_times": {"this_property": ["Our DFT code, r²SCAN single point with electric field gradients, 2 runs (8 atoms): 22 s (864 k-points) and 28 s (1,920 k-points) on 16 vCPUs (AMD EPYC).", "Our DFT code, r²SCAN single point (8 atoms, 480 k-points): 62 s on 4 vCPUs (AMD EPYC).", "Together these used 17 vCPU-minutes."]}}